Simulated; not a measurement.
{"formula": "Rb2Pa2PuSe6", "space_group": "C2/m", "property": "electric field gradients and quadrupole couplings", "method": {"name": "r²SCAN+rVV10", "program": "dft", "known_error": "In our tests on 74 crystals, none a known magnet or with a U, 83 quadrupole couplings lay typically 10% from the measured ones, but small ones can be far off, and in four salts with nearly degenerate d orbitals Fe's Mössbauer splittings were mostly 1.6 to 3 times too large."}, "notes": ["The gradients are for atoms at rest. Vzz is the tensor's principal value of largest size. A coupling is the size of eQVzz/h, for the isotope's tabulated quadrupole moment Q (Stone, IAEA, INDC(NDS)-0833, 2021). A site's number counts its element's sites in the structure's order.", "Spin–orbit coupling is left out, which can move the gradients at and beside Pa and Pu. In our tests it moved some heavy elements' by next to nothing, and Bi's in Bi₂Se₃ by over half.", "The gradients are those of the magnetic state, whose order, uneven filling of the orbitals or slight distortion can give a site a gradient or an asymmetry that the structure's symmetry forbids. Where it makes a site's atoms differ, the largest is given. An NQR line leaves out the hyperfine field of that order, which would split it.", "The remaining notes are on the crystal's structure and ground state.", "Few compounds of Pa have been made, so a missing competing phase is likelier than usual.", "A partly filled 5f shell has several states in r²SCAN, and a calculation can end in one that is up to 0.1 eV per atom above the lowest, with another gap and another ranking of the magnetic orders.", "The ground state's moments on protactinium and plutonium are the spins alone, without the orbital moments that spin–orbit coupling brings. The real moments on protactinium and plutonium, and their order, may be quite different, or they may vanish.", "r²SCAN puts the filled 5f levels of protactinium and plutonium too high and the empty ones too low, which can close a gap, and then makes its magnetic order unreliable.", "r²SCAN+rVV10 can give a metal moments that are too large, or that the real one lacks, and can choose the wrong order."], "caution": "Some of these results are doubtful; see the notes after them.", "values": {"sites": {"Rb": {"Vzz_1e21_V_per_m2": -4.02, "asymmetry": 0.12, "Vzz_axis": "at 44° to its shortest bond (to Se)", "isotope": "87Rb", "quadrupole_coupling_size_MHz": 13.0, "highest_NQR_line_MHz": 6.51}, "Pa": {"Vzz_1e21_V_per_m2": null}, "Pu": {"Vzz_1e21_V_per_m2": null}, "Se1": {"Vzz_1e21_V_per_m2": 1.03, "asymmetry": 0.77}, "Se2": {"Vzz_1e21_V_per_m2": 1.23, "asymmetry": 0.83}}}, "structure": {"cell": {"a": 7.348, "b": 12.763, "c": 8.374, "beta": 106.58}, "sites": [["Rb", "4g", 0, 0.1642, 0], ["Pa", "4h", 0, 0.3342, 0.5], ["Pu", "2c", 0, 0, 0.5], ["Se", "4i", 0.2774, 0, 0.3018], ["Se", "8j", 0.2342, 0.1714, 0.6966]], "relaxed_in": "r²SCAN+rVV10", "starting_structure": "a calculated one from the Alexandria database"}, "ground_state": {"method": "r²SCAN+rVV10", "program": "dft", "energy_above_hull_meV_per_atom": 26, "magnetic_order": "ferromagnetic", "kind_of_order_is_decided_in_this_method": false}, "notes_on_the_results": {"notes": ["In 10²¹ V/m², Vzz comes out as +7.01 (asymmetry 0.17) at Pa and +15.5 (asymmetry 0.22) at Pu. That isn't given as a value, since the f shell may be partly filled, and this calculation can't be relied on for which of its orbitals are filled.", "At Se1 and Se2, a coarser mesh of k-points may change the gradient by up to a quarter, or by 0.04 × 10²¹ V/m² where it is small.", "Where the asymmetry is near 1, Vzz's sign and axis say little.", "The remaining notes are on the crystal's structure and ground state.", "The magnetic order is undecided, since the lowest states are too close to rank with confidence.", "Spin–orbit coupling takes the ground state's density of states at the Fermi level from 0.37 to 0.48 per eV per atom."]}, "run_times": {"this_property": ["r²SCAN+rVV10 single point with electric field gradients, 2 runs (11 atoms, spin-polarised): 10 min (567 k-points) and 12 min (240 k-points) on 16 vCPUs (Intel Xeon)."]}}